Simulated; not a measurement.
{"formula": "LaY4P5", "space_group": "Immm", "property": "plasma frequency and Fermi velocity", "method": {"name": "r²SCAN", "program": "The DFT code and BoltzTraP2 26.3.1", "known_error": "In our tests on 28 metals, its plasma frequencies missed the measured ones by 13% in the median and were mostly too high, most of all in the magnets Fe and FeSn, at 1.7 and 2.6 times the measured."}, "notes": ["BoltzTraP2 interpolated the bands from 1104 irreducible k-points. The sums over the Fermi surface are at 300 K, without spin–orbit coupling. The plasma frequency is Drude's, unscreened. All electrons are taken to have one mean free path λ, which isn't calculated. Correlations that make electrons heavier are left out."], "caution": "Some of these results are doubtful; see the notes after them.", "values": {"plasma_frequency_eV": 1.3, "rms_fermi_velocity_1e5_m_per_s": 4.92, "resistivity_times_mean_free_path_1e-16_ohm_m2": 147, "lowest_plasma_frequency_eV": 1.28, "highest_plasma_frequency_eV": 1.32, "resistivity_times_mean_free_path_along_best_axis_1e-16_ohm_m2": 143, "resistivity_times_mean_free_path_along_worst_axis_1e-16_ohm_m2": 153}, "structure": {"cell": {"a": 4.07, "b": 5.774, "c": 20.389}, "sites": [["La", "2a", 0, 0, 0], ["Y", "4i", 0, 0, 0.2024], ["Y", "4i", 0, 0, 0.3982], ["P", "2d", 0.5, 0, 0.5], ["P", "4j", 0.5, 0, 0.1055], ["P", "4j", 0.5, 0, 0.3004]], "relaxed_in": "r²SCAN", "starting_structure": "a calculated one from the Alexandria database"}, "ground_state": {"method": "r²SCAN", "program": "dft", "energy_above_hull_meV_per_atom": 21, "magnetic_order": "none"}, "notes_on_the_results": {"notes": ["The plasma frequency is 1.32 eV along a, 1.31 along b and 1.28 along c, with a root mean square of 1.30. On their own k-mesh, these sums have 0.064 states per eV and atom at the Fermi level.", "The resistivity times λ is 143 × 10⁻¹⁶ Ω m² along a, 145 along b and 153 along c, with a harmonic mean of 147.", "In this method it has few carriers, whose number rests on a slight overlap of the bands, so these figures are only rough."]}, "run_times": {"this_property": ["r²SCAN single point with band energies, 7 runs (10 atoms, 240 k-points): from 9 s (bands at 65 k-points) to 22 s (bands at 1,104 k-points) on 16 vCPUs (AMD EPYC), summing to 1.7 min.", "BoltzTraP2, band interpolation and Boltzmann transport, 4 runs (10 atoms, 5 bands): from 3 s (176 irreducible k-points) to 7 s (1,104 irreducible k-points) on 4 vCPUs (Intel Xeon), summing to 20 s.", "Together these used 29 vCPU-minutes."]}}